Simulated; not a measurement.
{"formula": "NdTeO3Br", "space_group": "P4/nmm", "property": "phonon spectrum", "method": {"name": "harmonic phonons by finite displacements in r²SCAN+rVV10", "program": "Our DFT code for the forces and phonopy 4.13 for the interpolation, with our own scripts for the force constants and sums", "known_error": "In our tests of r²SCAN, 11 of 136 crystals with a measured structure had an imaginary mode, and in 7 crystals whose lowest mode was at 20i to 73i cm⁻¹, VASP's lay within 9 cm⁻¹ of it."}, "notes": ["The force constants are from frozen waves at 6 distinct wavevectors, on a superlattice that is at least 7 Å across. One 10.5 Å across wasn't run, since it might have passed our limits on one calculation's memory, time or number of runs.", "The LO–TO splitting is from Born charges and ε∞ found by perturbation theory in our DFT code with r²SCAN.", "The optical frequencies at Γ are without the shift of the longitudinal modes.", "The zone's boundary is listed only where a wave doubles the cell.", "The dispersion's lines are in the reciprocal axes of the conventional cell, and run from Γ up to the wave that doubles the primitive cell. A point with * is interpolated, which is least sure for the lowest branches, and can make a real mode imaginary. At ζ = 0 the longitudinal modes have their shift for that direction. On a superlattice under 10 Å across, a low mode with * can be off by half or more, as one was in our test of HfVGe.", "A negative frequency is an imaginary one.", "Our tests of these vibrations against measurement had no crystal with a partly filled 4f shell in the core.", "The values leave out spin–orbit coupling.", "The remaining notes are on the crystal's structure and ground state.", "Nd is calculated as trivalent, with its 4f electrons held in the core, so their moment and levels are left out. Its PAW file is pslibrary's, regenerated with an added f projector that was set by agreement with VASP.", "The ground state's values with spin–orbit coupling are our DFT code's without it, plus the changes that VASP finds in r²SCAN, since our DFT code can't add it with our PAW files that hold 4f electrons in the core."], "caution": "Some of these results are doubtful; see the notes after them.", "values": {"has_imaginary_modes": true, "most_imaginary_frequency_cm-1": -147, "most_imaginary_at": "Γ", "highest_frequency_cm-1": 820, "optical_frequencies_at_gamma_cm-1": [-147, -147, -140, -140, 23, 23, 27, 28, 28, 32, 66, 66, 70, 70, 80, 80, 83, 83, 89, 89, 97, 103, 108, 108, 121, 130, 134, 134, 152, 156, 198, 198, 199, 199, 199, 199, 213, 247, 247, 247, 247, 277, 277, 277, 277, 335, 335, 374, 378, 378, 400, 400, 415, 418, 418, 418, 418, 455, 483, 496, 534, 534, 567, 619, 630, 641, 641, 641, 641], "highest_longitudinal_frequency_at_gamma_cm-1": 679, "frequencies_at_zone_boundary_cm-1": {"Z": [-147, -147, -140, -140, 12, 12, 14, 14, 15, 17, 31, 31, 36, 64, 64, 72, 72, 80, 80, 83, 83, 89, 89, 96, 104, 108, 108, 120, 134, 134, 148, 152, 156, 198, 198, 199, 199, 199, 199, 213, 247, 247, 247, 247, 277, 277, 277, 277, 335, 335, 374, 378, 378, 400, 400, 418, 418, 418, 418, 455, 455, 496, 496, 534, 534, 592, 630, 630, 641, 641, 641, 641], "X": [-118, -118, 30, 30, 56, 56, 62, 62, 82, 82, 82, 82, 90, 90, 93, 93, 102, 102, 112, 112, 114, 114, 116, 116, 125, 125, 129, 129, 144, 144, 188, 188, 199, 199, 210, 210, 228, 228, 242, 242, 281, 281, 312, 312, 337, 337, 339, 339, 368, 368, 381, 381, 387, 387, 398, 398, 402, 402, 407, 407, 466, 466, 525, 525, 531, 531, 552, 552, 641, 641, 788, 788], "R": [-118, -118, 30, 30, 56, 56, 62, 62, 82, 82, 82, 82, 90, 90, 93, 93, 102, 102, 112, 112, 114, 114, 116, 116, 125, 125, 129, 129, 144, 144, 188, 188, 199, 199, 210, 210, 228, 228, 242, 242, 281, 281, 312, 312, 337, 337, 339, 339, 368, 368, 381, 381, 387, 387, 398, 398, 402, 402, 407, 407, 466, 466, 525, 525, 531, 531, 552, 552, 641, 641, 788, 788], "A": [-109, -109, -88, -88, -88, -88, 69, 69, 88, 88, 98, 98, 113, 113, 117, 117, 119, 119, 120, 120, 126, 126, 130, 130, 130, 130, 132, 132, 134, 134, 202, 202, 203, 203, 215, 215, 220, 220, 259, 259, 259, 259, 264, 264, 276, 276, 339, 339, 361, 361, 378, 378, 382, 382, 382, 382, 401, 401, 474, 474, 476, 476, 476, 476, 543, 543, 604, 604, 676, 676, 820, 820], "M": [-109, -109, -88, -88, -88, -88, 69, 69, 88, 88, 98, 98, 113, 113, 117, 117, 119, 119, 120, 120, 126, 126, 130, 130, 130, 130, 132, 132, 134, 134, 202, 202, 203, 203, 215, 215, 220, 220, 259, 259, 259, 259, 264, 264, 276, 276, 339, 339, 361, 361, 378, 378, 382, 382, 382, 382, 401, 401, 474, 474, 476, 476, 476, 476, 543, 543, 604, 604, 676, 676, 820, 820]}, "dispersion_cm-1": {"(ζ, 0, 0)": {"ζ = 0": [-147, -140, -140, -57, 0, 0, 0, 23, 23, 27, 28, 28, 32, 66, 70, 70, 70, 80, 83, 83, 89, 89, 96, 97, 103, 108, 112, 121, 130, 134, 134, 152, 156, 198, 198, 199, 199, 199, 213, 243, 247, 247, 247, 275, 277, 277, 277, 333, 335, 335, 374, 378, 400, 400, 415, 416, 418, 418, 418, 455, 455, 483, 496, 534, 534, 567, 619, 630, 641, 641, 641, 679], "ζ = 1/4*": [-132, -130, 36, 41, 49, 51, 60, 62, 62, 64, 77, 77, 80, 81, 85, 89, 94, 94, 108, 110, 110, 111, 118, 121, 128, 131, 134, 143, 145, 151, 170, 172, 183, 192, 192, 198, 221, 222, 223, 223, 264, 264, 290, 290, 299, 299, 341, 345, 373, 373, 377, 387, 389, 406, 406, 406, 414, 415, 418, 430, 466, 489, 506, 506, 516, 540, 575, 577, 641, 642, 749, 750], "ζ = 1/2": [-118, -118, 30, 30, 56, 56, 62, 62, 82, 82, 82, 82, 90, 90, 93, 93, 102, 102, 112, 112, 114, 114, 116, 116, 125, 125, 129, 129, 144, 144, 188, 188, 199, 199, 210, 210, 228, 228, 242, 242, 281, 281, 312, 312, 337, 337, 339, 339, 368, 368, 381, 381, 387, 387, 398, 398, 402, 402, 407, 407, 466, 466, 525, 525, 531, 531, 552, 552, 641, 641, 788, 788]}, "(ζ, ζ, 0)": {"ζ = 0": [-147, -140, -140, -57, 0, 0, 0, 23, 23, 27, 28, 28, 32, 66, 70, 70, 70, 80, 83, 83, 89, 89, 96, 97, 103, 108, 112, 121, 130, 134, 134, 152, 156, 198, 198, 199, 199, 199, 213, 243, 247, 247, 247, 275, 277, 277, 277, 333, 335, 335, 374, 378, 400, 400, 415, 416, 418, 418, 418, 455, 455, 483, 496, 534, 534, 567, 619, 630, 641, 641, 641, 679], "ζ = 1/4*": [-63, -49, 26, 29, 54, 65, 67, 71, 72, 76, 78, 89, 106, 107, 109, 112, 112, 112, 114, 114, 116, 117, 131, 141, 144, 152, 152, 157, 159, 160, 160, 164, 174, 178, 180, 198, 210, 211, 215, 215, 248, 248, 262, 262, 344, 346, 348, 351, 352, 357, 358, 384, 384, 400, 409, 413, 429, 436, 436, 436, 437, 454, 492, 492, 542, 561, 562, 575, 657, 657, 771, 771], "ζ = 1/2": [-109, -109, -88, -88, -88, -88, 69, 69, 88, 88, 98, 98, 113, 113, 117, 117, 119, 119, 120, 120, 126, 126, 130, 130, 130, 130, 132, 132, 134, 134, 202, 202, 203, 203, 215, 215, 220, 220, 259, 259, 259, 259, 264, 264, 276, 276, 339, 339, 361, 361, 378, 378, 382, 382, 382, 382, 401, 401, 474, 474, 476, 476, 476, 476, 543, 543, 604, 604, 676, 676, 820, 820]}, "(0, 0, ζ)": {"ζ = 0": [-147, -147, -140, -140, 0, 0, 0, 23, 23, 27, 28, 28, 33, 66, 66, 70, 70, 80, 80, 83, 83, 89, 89, 97, 103, 108, 108, 121, 134, 134, 148, 152, 156, 198, 198, 199, 199, 199, 199, 213, 247, 247, 247, 247, 277, 277, 277, 277, 335, 335, 374, 378, 378, 400, 400, 418, 418, 418, 418, 455, 455, 496, 496, 534, 534, 593, 630, 630, 641, 641, 641, 641], "ζ = 1/4*": [-147, -147, -140, -140, 7, 7, 8, 19, 19, 23, 30, 30, 35, 65, 65, 71, 71, 80, 80, 83, 83, 89, 89, 96, 104, 108, 108, 120, 134, 134, 148, 152, 156, 198, 198, 199, 199, 199, 199, 213, 247, 247, 247, 247, 277, 277, 277, 277, 335, 335, 374, 378, 378, 400, 400, 418, 418, 418, 418, 455, 455, 496, 496, 534, 534, 592, 630, 630, 641, 641, 641, 641], "ζ = 1/2": [-147, -147, -140, -140, 12, 12, 14, 14, 15, 17, 31, 31, 36, 64, 64, 72, 72, 80, 80, 83, 83, 89, 89, 96, 104, 108, 108, 120, 134, 134, 148, 152, 156, 198, 198, 199, 199, 199, 199, 213, 247, 247, 247, 247, 277, 277, 277, 277, 335, 335, 374, 378, 378, 400, 400, 418, 418, 418, 418, 455, 455, 496, 496, 534, 534, 592, 630, 630, 641, 641, 641, 641]}}, "density_of_states": {"bin_width_cm-1": 50, "percent_of_modes": [3, 13, 20, 9, 7, 5, 4, 11, 8, 4, 3, 3, 2, 2, 0, 2, 0], "percent_imaginary": 4.2}, "mean_frequency_cm-1": null, "zero_point_energy_meV_per_atom": null, "vibrational_entropy_J_per_K_mol_atoms": null, "isochoric_heat_capacity_J_per_K_mol_atoms": null}, "structure": {"origin_choice": 2, "cell": {"a": 3.881, "c": 26.481}, "sites": [["Nd", "2c", 0.25, 0.25, 0.0471], ["Nd", "2c", 0.25, 0.25, 0.709], ["Te", "2c", 0.25, 0.25, 0.2056], ["Te", "2c", 0.25, 0.25, 0.3867], ["Br", "2c", 0.25, 0.25, 0.5488], ["Br", "2c", 0.25, 0.25, 0.8916], ["O", "2a", 0.75, 0.25, 0], ["O", "2c", 0.25, 0.25, 0.2803], ["O", "4f", 0.75, 0.25, 0.2239], ["O", "4f", 0.75, 0.25, 0.3518]], "relaxed_in": "r²SCAN+rVV10", "starting_structure": "a calculated one from the Materials Project"}, "ground_state": {"method": "r²SCAN+rVV10", "program": "our DFT code", "energy_above_hull_meV_per_atom": 102, "magnetic_order_without_4f_moments": "none"}, "notes_on_the_results": {"notes": ["There are imaginary modes at 6 of the 6 wavevectors that were calculated. The lowest calculated mode is 147i cm⁻¹ at Γ. It has 62% of its kinetic energy on Te, 22% on Br and 16% on O, and moves the atoms mostly perpendicular to c. So the crystal would distort at 0 K, unless zero-point motion prevents it. Heat can make such a structure stable, which harmonic phonons can't show.", "The sums over the modes don't count as values, since they need every mode to be real. With every imaginary mode, which is 4.2% of all, taken as a real one of the same size, the sums over the zone give a mean frequency of 266 cm⁻¹, a zero-point energy of 49.4 meV per atom, and at 298 K an entropy of 28.0 and a heat capacity of 21.0 J/(K·mol of atoms). The lowest gap in the spectrum runs from 630 to 641 cm⁻¹.", "The remaining notes are on the crystal's structure and ground state.", "Another structure of this formula, one built by analogy with a form of HoTeClO₃, in space group Pnma, lies 85 meV per atom below the crystal.", "At its size, the gap in r²SCAN+rVV10 is typically 20 to 40% too narrow, by our tests, and can be under half the real one."]}, "run_times": {"this_property": ["Our DFT code, r²SCAN+rVV10 single point, 68 runs: from 34 s (24 atoms, 256 k-points) to 4.0 min (48 atoms, 128 k-points) on 16 vCPUs (AMD EPYC), summing to 3.0 h.", "Our DFT code, r²SCAN DFPT permittivity and Born charges with their ground state (24 atoms, 64 k-points, 1,296-point k-mesh for the field's response in a reduced basis): 7.1 min on 16 vCPUs (AMD EPYC).", "phonopy, phonon spectrum and thermal properties from given force constants (24 atoms): 5 s on 4 vCPUs (AMD EPYC).", "phonopy, phonon density of states from given force constants (24 atoms): 3 s on 4 vCPUs (AMD EPYC).", "phonopy, phonon dispersion from given force constants (24 atoms): 2 s on 4 vCPUs (AMD EPYC).", "Together these used 49 vCPU-hours."]}}